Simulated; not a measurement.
{"formula": "ZnScInF6", "space_group": "P312", "property": "band gap under pressure", "method": {"name": "r²SCAN, from cells of slightly less and more volume with the shape and atoms relaxed, at 0 K", "program": "dft", "known_error": "In our tests of r²SCAN on nine mostly stiff crystals without moments, the gap's dE/d ln V was on average 1.0 eV from the measured one and its dE/dP 7 meV per GPa, though a soft crystal's error per GPa can be many times that."}, "notes": ["The remaining notes are on the crystal's structure and ground state.", "The gap of a halide in r²SCAN is typically 25 to 35% too narrow, by our tests."], "values": {"gap_slope_with_pressure_meV_per_GPa": -221, "gap_slope_with_log_volume_eV": 6.95, "least_direct_gap_slope_with_log_volume_eV": 6.58, "hydrostatic_bulk_modulus_GPa": 31.5}, "structure": {"cell": {"a": 5.464, "c": 5.86}, "sites": [["Zn", "1a", 0, 0, 0], ["Sc", "1c", "1/3", "2/3", 0], ["In", "1f", "2/3", "1/3", 0.5], ["F", "6l", 0.0497, 0.3352, 0.811]], "relaxed_in": "r²SCAN", "starting_structure": "a calculated one from the Alexandria database"}, "ground_state": {"method": "r²SCAN", "program": "dft", "energy_above_hull_meV_per_atom": 67, "band_gap_eV": 4.1, "magnetic_order": "none"}, "notes_on_the_results": {"notes": ["With 2% less and more volume (steps of 0.02 in ln V), and the shape and atoms relaxed, the pressure changes by +0.66 and −0.60 GPa, which is a bulk modulus of 31.5 GPa. Each 1% of volume changes a by 0.10% and c by 0.80%.", "The r²SCAN gap changes by −140 meV when squeezed and by +138 meV when stretched, so dE/d ln V is 6.95 eV and dE/dP is −220.8 meV per GPa.", "The least direct gap changes by −132 meV when squeezed and by +131 meV when stretched, so its dE/d ln V is 6.58 eV and its dE/dP is −209.2 meV per GPa."]}, "run_times": {"this_property": ["r²SCAN relaxation in a fixed cell, 5 runs (9 atoms, 7×7×7 k-mesh): from 4 s (1 step) to 12 s (4 steps) on 16 vCPUs (AMD EPYC), summing to 45 s.", "r²SCAN single point with band energies, 3 runs (9 atoms, 81 k-points, bands at 41 k-points): 11 to 12 s each on 4 vCPUs (AMD EPYC), summing to 35 s.", "Together these used 14 vCPU-minutes."]}}